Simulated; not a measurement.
{"formula": "V4W3Ru", "space_group": "Pmmm", "property": "plasma frequency and Fermi velocity", "method": {"name": "r²SCAN", "program": "The DFT code and BoltzTraP2 26.3.1", "known_error": "In our tests on 28 metals, its plasma frequencies missed the measured ones by 13% in the median and were mostly too high, most of all in the magnets Fe and FeSn, at 1.7 and 2.6 times the measured."}, "notes": ["BoltzTraP2 interpolated the bands from 784 irreducible k-points. The sums over the Fermi surface are at 300 K, without spin–orbit coupling. The plasma frequency is Drude's, unscreened. All electrons are taken to have one mean free path λ, which isn't calculated. Correlations that make electrons heavier are left out."], "structure": {"cell": {"a": 3.043, "b": 4.315, "c": 8.614}, "sites": [["V", "1a", 0, 0, 0], ["V", "1c", 0, 0, 0.5], ["V", "2r", 0, 0.5, 0.2535], ["W", "1f", 0.5, 0.5, 0], ["W", "2s", 0.5, 0, 0.2527], ["Ru", "1h", 0.5, 0.5, 0.5]], "relaxed_in": "r²SCAN", "starting_structure": "a calculated one from the Alexandria database"}, "values": {"plasma_frequency_eV": 5.76, "rms_fermi_velocity_1e5_m_per_s": 6.53, "resistivity_times_mean_free_path_1e-16_ohm_m2": 10.4, "lowest_plasma_frequency_eV": 5.51, "highest_plasma_frequency_eV": 6.07, "resistivity_times_mean_free_path_along_best_axis_1e-16_ohm_m2": 9.28, "resistivity_times_mean_free_path_along_worst_axis_1e-16_ohm_m2": 11.9}, "ground_state": {"method": "r²SCAN", "program": "dft", "energy_above_hull_meV_per_atom": 21, "magnetic_order": "none"}, "notes_on_the_results": {"notes": ["The plasma frequency is 6.07 eV along a, 5.67 along b and 5.51 along c, with a root mean square of 5.76. On their own k-mesh, these sums have 0.42 states per eV and atom at the Fermi level.", "The resistivity times λ is 9.28 × 10⁻¹⁶ Ω m² along a, 10.5 along b and 11.9 along c, with a harmonic mean of 10.4."]}, "run_times": {"this_property": ["r²SCAN single point with band energies (8 atoms, 420 k-points, bands at 120 k-points): 21 s on 4 vCPUs (AMD EPYC).", "r²SCAN single point with band energies, 4 runs (8 atoms, 420 k-points): from 11 s (bands at 306 k-points) to 13 s (bands at 784 k-points) on 16 vCPUs (AMD EPYC), summing to 46 s.", "BoltzTraP2, band interpolation and Boltzmann transport, 3 runs (8 atoms, 10 bands): from 12 s (120 irreducible k-points) to 14 s (784 irreducible k-points) on 4 vCPUs (AMD EPYC), summing to 38 s.", "Together these used 16 vCPU-minutes."]}}